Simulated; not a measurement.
{"formula": "YSc3Au4", "space_group": "R-3m", "property": "plasma frequency and Fermi velocity", "method": {"name": "r²SCAN", "program": "The DFT code and BoltzTraP2 26.3.1", "known_error": "In our tests on 28 metals, its plasma frequencies missed the measured ones by 13% in the median and were mostly too high, most of all in the magnets Fe and FeSn, at 1.7 and 2.6 times the measured."}, "notes": ["BoltzTraP2 interpolated the bands from 396 irreducible k-points. The sums over the Fermi surface are at 300 K, without spin–orbit coupling. The plasma frequency is Drude's, unscreened. All electrons are taken to have one mean free path λ, which isn't calculated. Correlations that make electrons heavier are left out."], "values": {"plasma_frequency_eV": 4.12, "rms_fermi_velocity_1e5_m_per_s": 4.88, "resistivity_times_mean_free_path_1e-16_ohm_m2": 15.0, "lowest_plasma_frequency_eV": 4.05, "highest_plasma_frequency_eV": 4.15, "resistivity_times_mean_free_path_along_best_axis_1e-16_ohm_m2": 14.9, "resistivity_times_mean_free_path_along_worst_axis_1e-16_ohm_m2": 15.0}, "structure": {"cell": {"a": 4.808, "c": 24.47}, "sites": [["Y", "3a", 0, 0, 0], ["Sc", "3b", 0, 0, 0.5], ["Sc", "6c", 0, 0, 0.2469], ["Au", "6c", 0, 0, 0.1265], ["Au", "6c", 0, 0, 0.3856]], "relaxed_in": "r²SCAN", "starting_structure": "a calculated one from the Alexandria database"}, "ground_state": {"method": "r²SCAN", "program": "dft", "energy_above_hull_meV_per_atom": 24, "magnetic_order": "none"}, "notes_on_the_results": {"notes": ["The plasma frequency is 4.15 eV in the ab plane and 4.05 along c, with a root mean square of 4.12. On their own k-mesh, these sums have 0.56 states per eV and atom at the Fermi level.", "The resistivity times λ is 14.9 × 10⁻¹⁶ Ω m² in the ab plane and 15.0 along c, with a harmonic mean of 15.0."]}, "run_times": {"this_property": ["r²SCAN single point with band energies, 2 runs (8 atoms, 256 k-points): 14 s (bands at 58 k-points) and 22 s (bands at 144 k-points) on 4 vCPUs (AMD EPYC).", "r²SCAN single point with band energies, 3 runs (8 atoms, 256 k-points): from 12 s (bands at 320 k-points) to 13 s (bands at 396 k-points) on 16 vCPUs (AMD EPYC), summing to 37 s.", "BoltzTraP2, band interpolation and Boltzmann transport, 3 runs (8 atoms, 6 bands): from 6 s (58 irreducible k-points) to 8 s (396 irreducible k-points) on 4 vCPUs (AMD EPYC), summing to 21 s.", "Together these used 14 vCPU-minutes."]}}